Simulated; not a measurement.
{"formula": "Ca2B2O5", "space_group": "P2_1/c", "property": "spin–orbit splittings at the band edges", "method": {"name": "r²SCAN with spin–orbit coupling", "program": "dft", "known_error": "In our tests on 11 semiconductors with no atom heavier than tellurium, r²SCAN's split-off energies were typically 5% under the measured ones (in Carrier and Wei, arXiv:cond-mat/0403409), while its gaps are usually too narrow, and its spin splittings have had only one test against measurement (Sakano et al., arXiv:1205.3005)."}, "notes": ["The bands, and so the gap, were made self-consistent with spin–orbit coupling, with no atom moved.", "The crystal has an inversion, which with time reversal keeps every level twofold, so no band's spins are split.", "The remaining notes are on the crystal's structure and ground state.", "The gap in r²SCAN is typically 20 to 30% too narrow, by our tests."], "caution": "The crystal's structure or ground state is in some doubt; see the notes after the results.", "values": {"r²SCAN_gap_without_the_coupling_eV": 5.48, "r²SCAN_gap_with_the_coupling_eV": 5.48, "valence_top_at": "Γ", "conduction_bottom_at": "Γ", "valence_spin_splitting_meV": 0, "valence_spin_splitting_coefficient_α_eV_Å": 0, "conduction_spin_splitting_meV": 0, "conduction_spin_splitting_coefficient_α_eV_Å": 0}, "structure": {"cell": {"a": 7.188, "b": 5.171, "c": 11.499, "beta": 93.23}, "sites": [["Ca", "4e", 0.119, 0.0621, 0.3673], ["Ca", "4e", 0.3756, 0.6, 0.1656], ["B", "4e", 0.1626, 0.0608, 0.0886], ["B", "4e", 0.3449, 0.5762, 0.4042], ["O", "4e", 0.0914, 0.5824, 0.6747], ["O", "4e", 0.1439, 0.1805, 0.5712], ["O", "4e", 0.2702, 0.5954, 0.5147], ["O", "4e", 0.3546, 0.1473, 0.8441], ["O", "4e", 0.3932, 0.695, 0.857]], "relaxed_in": "r²SCAN", "starting_structure": "a measured one from the Crystallography Open Database"}, "ground_state": {"method": "r²SCAN", "program": "dft", "energy_above_hull_meV_per_atom": 5, "magnetic_order": "none"}, "notes_on_the_results": {"notes": ["Without the coupling, neither edge is a threefold level that lies clear of the other bands, so no split-off energy is given.", "The remaining notes are on the crystal's structure and ground state.", "The crystal lies 5 meV per atom above another structure of this formula, a measured one (COD 9017592) in space group P2_1/c too but with its atoms arranged differently."]}, "run_times": {"this_property": ["r²SCAN+SOC single point with band energies (36 atoms, 24 k-points, with a search for the band edges over many further k-points): 29 s on 16 vCPUs (AMD EPYC)."]}}